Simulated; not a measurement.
{"formula": "Bi2MoO6", "space_group": "P2_1/c", "property": "the electronic and static permittivities, Born charges and optical vibrations at Γ", "method": {"name": "the dielectric response, starting from the crystal as relaxed in PBEsol", "program": "our DFT code", "run_in": "PBEsol", "as_run": ["Our DFT code calculated the response to a field and the vibrations at Γ by perturbation theory in PBEsol, for the relaxed crystal."], "by_quantity": ["birefringence: PBEsol, of the electrons alone, at long wavelengths; in size", "refractive index: PBEsol, of the electrons alone, at long wavelengths"], "in_general": "Perturbation theory gives the electronic permittivity and, except in most magnets, the Born charges. Where it can't take the ground state's functional, another stands in. Harmonic vibrations give the ions' part. Against measurements, r²SCAN's electronic permittivity was typically 5% off (HSE06's 2%), at worst 31% high or 66% low, and the top frequency 3%. Across 120 crystals, r²SCAN's static permittivity was typically 4% off below 20, and 21% above. Our DFT code gives the electrons' response and force constants. A repeat uses VASP. Our own scripts take slopes where runs give only forces or Berry phases, impose symmetry and sum rules, find the modes, and apply Gonze and Lee's formulas."}, "notes": ["Our DFT code calculated the response to a field and the vibrations at Γ by perturbation theory in PBEsol, for the relaxed crystal."], "caution": "Some of these results are doubtful; see the notes after them.", "values": {"electronic_permittivity": 5.78, "static_permittivity": null, "refractive_index": 2.403, "birefringence": 0.039, "lowest_optical_vibration_at_Γ_in_cm⁻¹": 21, "highest_vibration_at_Γ_without_the_longitudinal_shift_in_cm⁻¹": 901, "highest_vibration_at_Γ_with_the_longitudinal_shift_in_cm⁻¹": 901}, "structure": {"cell": {"a": 17.153, "b": 22.414, "c": 5.554, "beta": 90.44}, "sites": [["Bi", "4e", 0.0739, 0.1928, 0.0219], ["Bi", "4e", 0.089, 0.6911, 0.0547], ["Bi", "4e", 0.0902, 0.5685, 0.4929], ["Bi", "4e", 0.2423, 0.5689, 0.9959], ["Bi", "4e", 0.2427, 0.1945, 0.504], ["Bi", "4e", 0.2433, 0.6882, 0.5467], ["Bi", "4e", 0.408, 0.6945, 0.9824], ["Bi", "4e", 0.4138, 0.0643, 0.5038], ["Mo", "4e", 0.0842, 0.0668, 0.5003], ["Mo", "4e", 0.268, 0.0625, 0.0039], ["Mo", "4e", 0.415, 0.1824, 0.0193], ["Mo", "4e", 0.4188, 0.5549, 0.5076], ["O", "4e", 0.014, 0.0942, 0.704], ["O", "4e", 0.012, 0.2518, 0.2676], ["O", "4e", 0.0348, 0.0372, 0.2512], ["O", "4e", 0.04, 0.652, 0.3937], ["O", "4e", 0.1382, 0.0079, 0.6319], ["O", "4e", 0.1392, 0.1316, 0.4041], ["O", "4e", 0.1631, 0.6157, 0.7527], ["O", "4e", 0.1682, 0.7494, 0.2576], ["O", "4e", 0.176, 0.6172, 0.2554], ["O", "4e", 0.1788, 0.2487, 0.756], ["O", "4e", 0.205, 0.0103, 0.1317], ["O", "4e", 0.209, 0.1163, 0.8676], ["O", "4e", 0.3034, 0.6485, 0.8898], ["O", "4e", 0.3158, 0.1021, 0.2541], ["O", "4e", 0.3208, 0.0247, 0.7633], ["O", "4e", 0.3394, 0.2282, 0.1358], ["O", "4e", 0.3484, 0.7415, 0.259], ["O", "4e", 0.3523, 0.6028, 0.3658], ["O", "4e", 0.366, 0.5081, 0.7156], ["O", "4e", 0.3707, 0.138, 0.7843], ["O", "4e", 0.4626, 0.1433, 0.2601], ["O", "4e", 0.4748, 0.5201, 0.2699], ["O", "4e", 0.4775, 0.6004, 0.6942], ["O", "4e", 0.4861, 0.2269, 0.8852]], "relaxed_in": "PBEsol", "starting_structure": "a measured one from the Crystallography Open Database"}, "notes_on_the_results": {"notes": ["Electronic permittivity ε∞, with the ions held: 5.71 along b, and from 5.71 to 5.90 in the plane of a and c, with a mean of 5.78. Well below the gap and above the vibrations, the mean gives a refractive index of 2.403, and the birefringence is 0.039.", "Born charges in e, as means over directions, with their range over an element's sites: Bi +4.27 to +5.67, Mo +4.82 to +5.28, O −2.82 to −1.92.", "The static permittivity is too unsure to count as a result. A polar vibration, at 31 cm⁻¹, is too near zero to tell whether the crystal would distort, since for such a vibration a real frequency under 60 cm⁻¹ can't be told from an imaginary one. As calculated, the static permittivity would be 26.7 along b, and from 29.0 to 37.4 in the plane of a and c, with a mean of 31.0. The polar vibrations' mean frequency, weighted by what each adds and taken over inverse squares, is only roughly 69 cm⁻¹.", "Optical vibrations at Γ, without the longitudinal shift, run from 21 to 901 cm⁻¹, and number 429. The lowest one's kinetic energy is 63% Bi, 20% Mo and 17% O, and the highest one's 94% O. With the field that a long polar wave brings, the highest frequency in any direction is 901 cm⁻¹."], "on_the_method": {"caveats": ["The static permittivity is too unsure to count as a result. A polar vibration, at 31 cm⁻¹, is too near zero to tell whether the crystal would distort, since for such a vibration a real frequency under 60 cm⁻¹ can't be told from an imaginary one."]}}, "run_times": {"this_calculation": ["Our DFT code, PBEsol DFPT Γ-point phonons, permittivity and Born charges with their ground state (144 atoms, 8 k-points, further k-points of its own for the field's response): 2.8 h on 16 vCPUs (Intel Xeon)."]}}